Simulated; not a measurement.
{"step": "RhCl* → Rh* + Cl*", "face": "RhAl(110)", "about": "Part of a network of reactions for the thermal atomic layer deposition of RhAl on itself. The slab was cut from the crystal at rev-vdW-DF2's lattice (a = 2.990 Å), and is 6.4 Å thick, with its lowest 50% of atoms held and Al and Rh outermost. In rev-vdW-DF2 it had the lowest surface energy of 8 endings of 5 low-index faces that aren't polar, each in its smallest cell, at chemical potentials midway between those of the film's equilibria with its two neighbouring solids. In rev-vdW-DF2's tests of this slab with Cl, CO and an adatom, a finer k-mesh than the energies' moved an energy of adsorption by up to 0.04 eV (2.3%), a wider cell (where the site was the same) by 0.009 eV (0.5%), and more held layers by 0.06 eV (3.7%), where the percentages are of those energies' mean size.", "method": "Plane-wave PAW DFT in our DFT code. rev-vdW-DF2 made the structures and vibrations, from starts that learned potentials proposed, and r²SCAN+rVV10, optB88-vdW and RPBE are single points on those structures. optB88-vdW is close kin to rev-vdW-DF2, so their agreement shows little, and RPBE has no dispersion, so it binds large fragments too weakly. A star marks what is adsorbed. Each fragment is alone in its cell on a clean face, where a film that grows is crowded and rough. Energies are electronic, with no zero-point energy unless they say so. The slab is Al32Rh32, with its lowest 32 atoms held, in a cell of 1.01 nm² by 22.5 Å, with a dipole correction. Its k-mesh is 2×2 shifted for structures and 3×3 for energies, which are extrapolated from a Gaussian smearing of 0.2 eV. Each energy had a search for lower electronic states. rev-vdW-DF2's also tested for a magnet, and the other methods have spin only where it found one. Wavenumbers are with the slab held still, so by the reduced mass the stretch of a bond to one of its atoms is too low, by up to about half where that atom is much the lighter. Reactants and products are each at their lowest found, and apart, from runs that aren't among those timed here. Atoms count as bonded within 1.22 times the sum of their covalent radii plus 0.1 Å, and hollows of different stacking aren't told apart.", "search": "The learned potential PET-MAD began 18 scans and 40 guesses with the bonds half made, and refined the lowest, which it also tried at 24 other places. Another learned potential climbed from 32 copies of the lowest tops. DFT tried 2 of the lowest paths, and a lower one may exist. Moves between sites and conformers are taken to be faster than the step. One calculator jumped between all these structures, which is the likely cause of any warning on its trajectory's energy.", "known_errors": ["Against 15 barriers of small molecules on Ru, Rh, Ir and NiAl, derived from measurements (three are those of functionals that match molecular beams, one of them RPBE), the mean absolute error was 0.41 eV (46% of the mean size) in rev-vdW-DF2, 0.50 (55%) in r²SCAN+rVV10, 0.35 (39%) in optB88-vdW and 0.16 (18%) in RPBE. On average rev-vdW-DF2 put the 7 from the gas 0.56 eV (77%) too low, the 5 splittings on the surface 0.29 eV (31%) too low and the 3 recombinations 0.28 eV (22%) too high. In rev-vdW-DF2, 29 differences between them of over 0.2 eV (0.87 on average) were 58% off, and 86% had the right sign. So rev-vdW-DF2 missed our pass mark (0.2 eV and 25%, with differences under 50% off and 85% right in sign). RPBE met it. Trends between faces are barely tested. No measured case had a halogen, a precursor or a large ligand, or was on Mo or a silicide.", "In all 26 whole reactions that were checked against tabulated enthalpies (of metal halides, carbonyls and RuO₄), all four methods put the way from the gaseous precursor to the film too far uphill, by a mean 1.6 to 1.9 eV a molecule (47% to 57% of the mean size). Their spread doesn't show this error, and how it's shared among the steps is unknown.", "A random 162 steps were searched again on PET-MAD alone, about three times as hard and from another seed. In rev-vdW-DF2 its top was over 0.1 eV lower (about 14% of a typical barrier) in 24, and that much higher in 11. Only 10 of the lower ones were converged saddles that lead to the products, and those were at most 0.5 eV lower.", "As a test of the program alone, VASP made r²SCAN+rVV10 single points on the same structures for 1099 steps of smaller fragments without spin. Its barriers differed from our DFT code's by a mean 0.004 eV (0.6% of their mean size), and by at most 0.03."], "outcome": "The top is a saddle that was converged on DFT's forces, with a negative curvature along its mode. DFT relaxations from its two sides gave the structures before and after it. Those could stop at 0.05 eV/Å, so either may be a shelf and no true minimum.", "top_above_the_reactants_eV": {"rev-vdW-DF2": 0.11, "r²SCAN+rVV10": 0.11, "optB88-vdW": 0.1, "RPBE": 0.12, "range": "0.02 eV, 18% of their mean size (0.01 eV without RPBE)"}, "reaction_energy_eV": {"rev-vdW-DF2": -0.08, "r²SCAN+rVV10": -0.1, "optB88-vdW": -0.09, "RPBE": -0.07, "range": "0.03 eV, of values near zero (0.02 eV without RPBE)", "signs": "agree"}, "rates": {"about": "By transition-state theory, at kT/h over the highest in free energy of the top and the two sides, with no tunnelling, diffusion or count of equivalent paths. Where two fragments meet, a constant is per site, and is to be multiplied by both coverages. The adsorbate's atoms vibrate harmonically on a rigid slab, with imaginary modes and those under 50 cm⁻¹ raised to that, which understates the entropy of what is loosely bound.", "°C": [200, 300, 400], "forward": {"rev-vdW-DF2_zero_point_change_to_the_top_eV": -0.01, "rev-vdW-DF2_prefactor_over_the_top_at_300_°C_per_s": "3.4e+12", "log10_rate_constant_per_s": {"rev-vdW-DF2": [11.4, 11.6, 11.8], "r²SCAN+rVV10": [11.5, 11.7, 11.8], "optB88-vdW": [11.5, 11.7, 11.8], "RPBE": [11.4, 11.6, 11.7], "range": [0.1, 0.1, 0.1], "range_without_RPBE": [0.1, 0.1, 0.0]}}, "backward": {"rev-vdW-DF2_zero_point_change_to_the_top_eV": -0.01, "rev-vdW-DF2_prefactor_over_the_top_at_300_°C_per_s": "4.3e+12", "log10_rate_constant_per_s": {"rev-vdW-DF2": [10.6, 11.0, 11.2], "r²SCAN+rVV10": [10.5, 10.9, 11.1], "optB88-vdW": [10.7, 11.0, 11.3], "RPBE": [10.7, 11.0, 11.3], "range": [0.2, 0.1, 0.2], "range_without_RPBE": [0.2, 0.1, 0.2]}}}, "in_rev-vdW-DF2": {"apart": {"RhCl*": "Rh to 2 Al and 2 Rh; Cl to 1 Rh", "Rh*": "Rh to 2 Al and 2 Rh", "Cl*": "Cl to 1 Al and 2 Rh"}, "along_the_path": {"before": {"eV_against_the_top_on_the_structures_mesh": -0.13, "parting_Rh1–Cl2_Å": 2.38, "bonded": "Rh to 2 Al and 2 Rh; Cl to 1 Rh"}, "top": {"eV_against_the_top_on_the_structures_mesh": 0.0, "parting_Rh1–Cl2_Å": 2.81, "bonded": "Rh to 2 Al and 2 Rh; Cl to 1 Al and 1 Rh"}, "after": {"eV_against_the_top_on_the_structures_mesh": -0.06, "parting_Rh1–Cl2_Å": 3.4, "bonded": "Rh to 2 Al and 2 Rh; Cl to 1 Al and 2 Rh"}}, "at_the_top": {"bonds_to_the_slab_Å": {"Rh1–Al(s)": [2.31, 2.34], "Rh1–Rh(s)": [2.65, 2.86], "Cl2–Rh(s)": [2.48], "Cl2–Al(s)": [2.63]}, "own_bonds_Å": {"Rh1–Cl2": 2.81}, "bader_charge_e": -1.46, "bader_charges_e": {"Rh1": -0.88, "Cl2": -0.58}, "work_function_eV": {"clean": 5.05, "with_it": 4.98}, "d_band_centre_of_the_bonded_atoms_when_clean_eV": -1.61, "largest_move_of_a_slab_atom_Å": 0.17, "wavenumbers_cm-1": "75i 44 89 138 187 208", "structure_Å": "Rh1 0.00 0.00 1.61; Cl2 -1.81 2.08 2.13; Al(s) 1.06 1.16 -0.09; Al(s) -0.83 -1.46 -0.02; Rh(s) 1.81 -1.36 -0.15; Rh(s) -1.64 1.12 -0.15; Al(s) -2.55 3.54 0.07"}}, "run_times": ["a search for a fragment's poses with the learned potential PET-MAD (66 atoms): 84 s on 16 vCPUs (AMD EPYC).", "a search for a step's saddles with the learned potential PET-MAD (66 atoms): 179 s on 16 vCPUs (AMD EPYC).", "rev-vdW-DF2 search for a saddle and its ends in our DFT code, with the learned potential PET-MAD choosing the steps (66 atoms): 258 s on 16 vCPUs (AMD EPYC).", "rev-vdW-DF2 relaxation of a slab in our DFT code (64 atoms): 21 s on 16 vCPUs (AMD EPYC).", "rev-vdW-DF2 single point on a slab in our DFT code, with a search for lower electronic states, 3 runs (64 to 66 atoms): 12 to 139 s each on 16 vCPUs (AMD EPYC).", "r²SCAN+rVV10 single point on a slab in our DFT code, with a search for lower electronic states, 2 runs (64 to 66 atoms): 55 to 346 s each on 16 vCPUs (AMD EPYC, Intel Xeon).", "optB88-vdW single point on a slab in our DFT code, with a search for lower electronic states, 2 runs (64 to 66 atoms): 19 to 31 s each on 16 vCPUs (AMD EPYC).", "RPBE single point on a slab in our DFT code, with a search for lower electronic states, 2 runs (64 to 66 atoms): 16 to 32 s each on 16 vCPUs (AMD EPYC, Intel Xeon).", "searches for saddles and their ends with a learned potential, and not DFT (66 atoms): 12 s on one shared H100.", "rev-vdW-DF2 force constants of an adsorbate by finite differences in our DFT code (66 atoms): 104 s on 16 vCPUs (AMD EPYC)."]}